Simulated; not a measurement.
{"formula": "Mg6RhZn", "space_group": "I4/mmm", "property": "electric field gradients and quadrupole couplings", "method": {"name": "r²SCAN", "program": "dft", "known_error": "In our tests on 74 crystals, 83 quadrupole couplings of various elements lay typically 10% from the measured ones, and within 25% four times in five, though small ones can be far off."}, "notes": ["The gradients are for atoms at rest. Vzz is the tensor's principal value of largest size. A coupling is the size of eQVzz/h, for the isotope's tabulated quadrupole moment Q (Stone, IAEA, INDC(NDS)-0833, 2021). A site's number counts its element's sites in the structure's order."], "caution": "Some of these results are doubtful; see the notes after them.", "structure": {"cell": {"a": 4.539, "c": 14.603}, "sites": [["Mg", "4e", 0, 0, 0.2446], ["Mg", "8g", 0, 0.5, 0.1043], ["Rh", "2a", 0, 0, 0], ["Zn", "2b", 0, 0, 0.5]], "relaxed_in": "r²SCAN", "starting_structure": "a calculated one from the Alexandria database"}, "values": {"sites": {"Mg1": {"Vzz_1e21_V_per_m2": 0.12, "asymmetry": 0.0, "isotope": "25Mg", "quadrupole_coupling_size_MHz": 0.558, "highest_NQR_line_MHz": 0.167}, "Mg2": {"Vzz_1e21_V_per_m2": -1.02, "asymmetry": 0.11, "isotope": "25Mg", "quadrupole_coupling_size_MHz": 4.89, "highest_NQR_line_MHz": 1.46}, "Rh": {"Vzz_1e21_V_per_m2": -2.39, "asymmetry": 0.0}, "Zn": {"Vzz_1e21_V_per_m2": 2.76, "asymmetry": 0.0, "Vzz_axis": "along c", "isotope": "67Zn", "quadrupole_coupling_size_MHz": 8.13, "highest_NQR_line_MHz": 2.44}}}, "ground_state": {"method": "r²SCAN", "program": "dft", "energy_above_hull_meV_per_atom": 56, "magnetic_order": "none"}, "notes_on_the_results": {"notes": ["At Mg1, Mg2 and Rh, a coarser mesh of k-points may change the gradient by up to a quarter, or by 0.04 × 10²¹ V/m² where it is small."]}, "run_times": {"this_property": ["r²SCAN single point with electric field gradients (8 atoms, 2,700 k-points): 12 s on 16 vCPUs (AMD EPYC).", "r²SCAN single point with electric field gradients (8 atoms, 1,200 k-points): 16 s on 4 vCPUs (AMD EPYC).", "Together these used 4.3 vCPU-minutes."]}}